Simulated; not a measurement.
{"molecule": "CuHCl", "what": "How chlorohydridocopper ionises, takes up an electron and breaks into ions, in the gas", "formula": "HClCu", "about": "Each species is calculated as one molecule in vacuum, in its lowest form found. Molecules are chosen to fill series, and some have never been made.", "series": ["The ions of MHCl, in the gas", "The ions of CuClX, in the gas", "The ions of CuHX, in the gas", "The ions of CuH₂₋ₙClₙ, in the gas", "Ions by the loss of H from MHCl, in the gas", "Ions by the loss of X from CuClX, in the gas", "Ions by the loss of H from CuHX, in the gas", "Ions by the loss of Cl from MHCl, in the gas", "Ions by the loss of Cl from CuClX, in the gas", "Ions by the loss of X from CuHX, in the gas"], "method": {"program": "PySCF 2.15.1, with density fitting. Our own code converges most of its orbitals, by direct minimisation, moves the atoms, and does some of its sums in a faster order.", "structures": "Relaxed in ωB97X-D3(BJ) and def2-TZVP (def2-SVP on C and H past 12 atoms), with core potentials beyond Kr, and with diffuse s and p functions for an anion. Differences of its forces gave the harmonic vibrations. Hirshfeld's charges and spins rest on spherical, spin-restricted Hartree–Fock atoms in their ground configurations, with fractional fillings.", "search": "A neutral's shapes, conformers and spins were searched with the learned potential OrbMol-v2, and then with DFT. Each ion was relaxed in its likely spins, first in def2-SVP, from the neutral's structure, from forms that the potential proposed and, with up to 8 atoms, from stretched and bent ones. It's the lowest form that any start reached, even if its bonds changed. Other isomers weren't searched for, and may lie lower.", "energies": "Differences of single points on those structures, with all electrons and scalar relativity (X2C), in x2c-TZVPPall with diffuse s, p and d functions (on H, x2c-TZVPall with a diffuse s). Each electronic state is the lowest found in ωB97X-D3(BJ), and the other methods start from it. Open shells are unrestricted, and so is a singlet where that was found to lower it. The main method is ωB97M-V, whose VV10 term is added after convergence, and B2GP-PLYP is a double hybrid. Each species has the spin that is lowest in ωB97M-V, unless all three other functionals put another lower. PBE0, and r²SCAN more so, tend to spread a hole or an extra electron too widely, which makes such ions too stable. An anion counts only if it holds its electron, in ωB97M-V and at its own structure, since the energy of one that doesn't depends on the basis.", "CCSD(T)": "On BHandHLYP's determinant of the same state, in x2c-QZVPPall with diffuse s to f functions (on H, x2c-TZVPPall with diffuse s and p). The empty orbitals are cut to the natural ones with fillings over about 10⁻⁴, and MP2 adds the rest. The valence is correlated, with the outer core of groups 1 to 12 and the filled d shell of groups 13 and 14. It isn't extrapolated to a complete basis.", "shared_terms": "Every method's value includes the same spin–orbit shift, from two-component X2C with Boettger's screening, in a split-valence basis, with 30% exact and 70% non-collinear Slater exchange, whose spin part is scaled where a transition metal's spin would otherwise change. In tests that scaling itself lowered a state by up to 0.14 eV (2% of an ionisation energy), and which states had it isn't recorded. The shift can also miss much of a degenerate level's lowering, which matters most in small radicals of heavy metals. Adiabatic values and thresholds are for 0 K, with the same unscaled zero-point energies. Vertical ones have none. An affinity is positive where the anion lies below the neutral.", "neutrals_whose_search_was_refined_in_PBE0-D3(BJ)_in_dft": ["CuCl", "CuH"]}, "checks_against_measurements": ["On 24 measured vertical ionisation energies of transition metals' compounds (d⁰ and d¹⁰ halides and oxides, metallocenes and two carbonyls), ωB97M-V is off by a mean of 0.22 eV (2.3%), which passes the limit of 5% that was set beforehand, as do its trends. It had no case like this one, so this counts as unchecked.", "On 23 measured adiabatic ionisation energies of transition metals' compounds (small oxides, carbonyls, Cp compounds and three monofluorides), ωB97M-V is off by a mean of 0.22 eV (2.9%), which passes the limit of 5% that was set beforehand, as do its trends. It had no case like this one, so this counts as unchecked.", "On 36 measured adiabatic electron affinities of transition metals' compounds (mostly oxides and carbonyls, with only two halides), ωB97M-V is off by a mean of 0.20 eV (9.8%), which passes the limit of 12% that was set beforehand, as do its trends. It had no case like this one, so this counts as unchecked.", "On 14 measured vertical detachment energies (two thirds of them of metal halides' closed-shell anions), ωB97M-V is off by a mean of 0.13 eV (2.7%), but that is too few to judge. It gave no value for 1 more. Its mean signed error is -2.0%, and its largest is 0.22 eV. Its differences between related molecules are 17% off, and 5 of the 5 that are clearly not zero have the right sign. The other methods' mean errors are PBE0-D3(BJ) 11.1% on 14, r²SCAN-D4 15.0% on 14, B2GP-PLYP-D3(BJ) 5.4% on 14, CCSD(T) 1.2% on 14.", "On 16 measured thresholds of dissociative ionisation (of halomethanes, three hydrides and three carbonyls), ωB97M-V is off by a mean of 0.25 eV (2.1%), which passes the limit of 3% that was set beforehand, as do its trends. It had no case like this one, so this counts as unchecked.", "Vertical affinities and the other thresholds have no check of their own."], "check_of_the_search": "120 of these molecules, of up to 25 atoms, were drawn at random and calculated again from other starts, with twice the search. Of 63 main-group ones, 59 kept their ionisation energies and adiabatic affinity within 0.05 eV (about 0.5% of an ionisation energy), and in 1 a value changed by over 0.2 eV or only one search found the ion. Of 57 with a transition metal, 54 kept their ionisation energies and adiabatic affinity within 0.05 eV (about 0.5% of an ionisation energy), and in none a value changed by over 0.2 eV or only one search found the ion.", "check_in_a_second_code": "Psi4 1.11 repeated ωB97M-V's single points for 56 small molecules drawn at random, from its own first guess and with no search for the electronic state. Of 99 adiabatic ionisation energies and affinities, 88 agree within 0.02 eV (about 0.2% of an ionisation energy, or 1% of an affinity), and 9 differ by over 0.1 eV. In 8 of those Psi4's total energies are the higher, as they would be if it stopped in a higher state. The median difference is 0.3 meV. ", "doubts": ["Some of these results are doubtful; see the notes after them."], "ionisation": {"vertical_ionisation_energy": {"eV": {"ωB97M-V": 10.87, "PBE0-D3(BJ)": 10.78, "r²SCAN-D4": 10.66, "B2GP-PLYP-D3(BJ)": 11.03, "CCSD(T)": 10.86}, "agreement": "They agree on its sign, and span 0.37 eV (3% of ωB97M-V's).", "of_which_eV": {"spin–orbit": -0.03}}, "adiabatic_ionisation_energy": {"the_ion_is": "rearranged", "eV": {"ωB97M-V": 7.28, "PBE0-D3(BJ)": 7.4, "r²SCAN-D4": 7.78, "B2GP-PLYP-D3(BJ)": 6.74, "CCSD(T)": 7.21}, "agreement": "They agree on its sign, and span 1.04 eV (14% of ωB97M-V's).", "of_which_eV": {"zero-point": 0.05, "spin–orbit": 0.02}}, "the_ion's_relaxation_from_the_neutral's_structure_in_ωB97M-V_eV": -3.69, "the_orbital_that_is_emptied_in_ωB97M-V": {"percent_on": {"Cl 3p": 91, "Cu 3d": 8}, "rms_radius_Å": 1.3, "without_that_electron_it_is_a": "triplet"}, "notes": ["CuHCl⁺ has 1 stretched or broken Cu–H bond (2.81 Å) and 1 new Cl–H contact at a bonding distance (1.29 Å).", "A spectrum is unlikely to show the adiabatic value, since that form is so unlike the neutral, and a barrier may lie between them.", "In the search's def2-SVP, the lowest form with the neutral's bonds is a triplet 3.8 eV higher, which may not be a minimum."]}, "attachment": {"vertical_electron_affinity": {"eV": {"ωB97M-V": 3.42, "PBE0-D3(BJ)": 3.34, "r²SCAN-D4": 3.45, "B2GP-PLYP-D3(BJ)": 4.06, "CCSD(T)": 3.59}, "agreement": "They agree on its sign, and span 0.72 eV (21% of ωB97M-V's).", "of_which_eV": {"spin–orbit": -0.02}}, "adiabatic_electron_affinity": {"eV": {"ωB97M-V": 3.42, "PBE0-D3(BJ)": 3.33, "r²SCAN-D4": 3.42, "B2GP-PLYP-D3(BJ)": 4.05, "CCSD(T)": 3.57}, "agreement": "They agree on its sign, and span 0.72 eV (21% of ωB97M-V's).", "of_which_eV": {"zero-point": 0.0, "spin–orbit": -0.02}}, "anion's_vertical_detachment_energy": {"eV": {"ωB97M-V": 3.48, "PBE0-D3(BJ)": 3.39, "r²SCAN-D4": 3.49, "B2GP-PLYP-D3(BJ)": 4.12, "CCSD(T)": 3.65}, "agreement": "They agree on its sign, and span 0.73 eV (21% of ωB97M-V's).", "of_which_eV": {"spin–orbit": -0.02}}, "the_ion's_relaxation_from_the_neutral's_structure_in_ωB97M-V_eV": -0.01, "the_extra_electron's_orbital_in_the_relaxed_anion_in_ωB97M-V": {"percent_on": {"Cu 3d": 57, "Cu 4s": 29, "H 1s": 12}, "rms_radius_Å": 1.3, "without_that_electron_it_is_a": "doublet"}}, "breaking": {"a_threshold_is": "The least energy that an electron has to bring, for two parts at rest in their lowest forms. An ion can appear later than that, since no barrier or rate of breaking is calculated, and attachment happens only at the molecule's resonances, which aren't calculated either. A negative threshold means that the step gives out energy. To break a bond into neutrals or an ion pair, an electron usually has to excite the molecule first, which can take several eV more than the energy given. Only the breaks that are listed were calculated, and another, such as one within a ligand or the loss of H2 or HX, may need less.", "breaks": [{"parts": [{"species": "CuCl", "name": "copper monochloride", "spins": {"CuCl": "singlet", "CuCl⁺": "doublet", "CuCl⁻": "doublet"}, "in_ωB97M-V_eV": {"adiabatic ionisation energy": 10.04, "adiabatic electron affinity": 1.28}}, {"species": "H", "name": "hydrogen atom", "spins": {"H": "doublet", "H⁺": "singlet", "H⁻": "singlet"}, "in_ωB97M-V_eV": {"adiabatic ionisation energy": 13.45, "adiabatic electron affinity": 0.76}}], "thresholds": [{"bond dissociation energy at 0 K": "CuHCl → CuCl + H", "eV": {"ωB97M-V": 1.47, "PBE0-D3(BJ)": 1.48, "r²SCAN-D4": 1.71, "B2GP-PLYP-D3(BJ)": 0.83, "CCSD(T)": 1.38}, "agreement": "They agree on its sign, and span 0.88 eV (60% of ωB97M-V's).", "of_which_eV": {"zero-point": -0.15, "spin–orbit": 0.02}}, {"dissociative ionisation": "e⁻ + CuHCl → CuCl⁺ + H + 2 e⁻", "eV": {"ωB97M-V": 11.51, "PBE0-D3(BJ)": 11.42, "r²SCAN-D4": 11.54, "B2GP-PLYP-D3(BJ)": 10.95, "CCSD(T)": 11.52}, "agreement": "They agree on its sign, and span 0.59 eV (5% of ωB97M-V's).", "of_which_eV": {"zero-point": -0.16, "spin–orbit": -0.03}, "dissociation_energy_of_CuHCl⁺_into_these_in_ωB97M-V_eV": 4.23}, {"dissociative ionisation": "e⁻ + CuHCl → CuCl + H⁺ + 2 e⁻", "eV": {"ωB97M-V": 14.92, "PBE0-D3(BJ)": 15.11, "r²SCAN-D4": 15.31, "B2GP-PLYP-D3(BJ)": 14.41, "CCSD(T)": 14.98}, "agreement": "They agree on its sign, and span 0.90 eV (6% of ωB97M-V's).", "of_which_eV": {"zero-point": -0.15, "spin–orbit": 0.02}, "dissociation_energy_of_CuHCl⁺_into_these_in_ωB97M-V_eV": 7.64}, {"dissociative attachment": "e⁻ + CuHCl → CuCl⁻ + H", "eV": {"ωB97M-V": 0.19, "PBE0-D3(BJ)": 0.08, "r²SCAN-D4": 0.14, "B2GP-PLYP-D3(BJ)": -0.49, "CCSD(T)": 0.05}, "agreement": "They disagree on its sign, and span 0.68 eV (358% of ωB97M-V's).", "of_which_eV": {"zero-point": -0.16, "spin–orbit": 0.02}, "dissociation_energy_of_CuHCl⁻_into_these_in_ωB97M-V_eV": 3.61}, {"dissociative attachment": "e⁻ + CuHCl → CuCl + H⁻", "eV": {"ωB97M-V": 0.71, "PBE0-D3(BJ)": 0.89, "r²SCAN-D4": 1.03, "B2GP-PLYP-D3(BJ)": 0.32, "CCSD(T)": 0.66}, "agreement": "They agree on its sign, and span 0.71 eV (100% of ωB97M-V's).", "of_which_eV": {"zero-point": -0.15, "spin–orbit": 0.02}, "dissociation_energy_of_CuHCl⁻_into_these_in_ωB97M-V_eV": 4.13}, {"ion pair": "e⁻ + CuHCl → CuCl⁺ + H⁻ + e⁻", "eV": {"ωB97M-V": 10.75, "PBE0-D3(BJ)": 10.84, "r²SCAN-D4": 10.86, "B2GP-PLYP-D3(BJ)": 10.45, "CCSD(T)": 10.8}, "agreement": "They agree on its sign, and span 0.41 eV (4% of ωB97M-V's).", "of_which_eV": {"zero-point": -0.16, "spin–orbit": -0.03}}]}, {"parts": [{"species": "CuH", "name": "copper monohydride", "spins": {"CuH": "singlet", "CuH⁺": "doublet", "CuH⁻": "doublet"}, "in_ωB97M-V_eV": {"adiabatic ionisation energy": 9.38, "adiabatic electron affinity": 0.32}}, {"species": "Cl", "name": "chlorine atom", "spins": {"Cl": "doublet", "Cl⁺": "triplet", "Cl⁻": "singlet"}, "in_ωB97M-V_eV": {"adiabatic ionisation energy": 12.99, "adiabatic electron affinity": 3.59}}], "thresholds": [{"bond dissociation energy at 0 K": "CuHCl → CuH + Cl", "eV": {"ωB97M-V": 2.5, "PBE0-D3(BJ)": 2.55, "r²SCAN-D4": 2.68, "B2GP-PLYP-D3(BJ)": 1.89, "CCSD(T)": 2.39}, "agreement": "They agree on its sign, and span 0.79 eV (32% of ωB97M-V's).", "of_which_eV": {"zero-point": -0.06, "spin–orbit": -0.02}}, {"dissociative ionisation": "e⁻ + CuHCl → CuH⁺ + Cl + 2 e⁻", "eV": {"ωB97M-V": 11.88, "PBE0-D3(BJ)": 11.92, "r²SCAN-D4": 12.13, "B2GP-PLYP-D3(BJ)": 11.88, "CCSD(T)": 11.87}, "agreement": "They agree on its sign, and span 0.26 eV (2% of ωB97M-V's).", "of_which_eV": {"zero-point": -0.08, "spin–orbit": -0.03}, "dissociation_energy_of_CuHCl⁺_into_these_in_ωB97M-V_eV": 4.6}, {"dissociative ionisation": "e⁻ + CuHCl → CuH + Cl⁺ + 2 e⁻", "eV": {"ωB97M-V": 15.49, "PBE0-D3(BJ)": 15.52, "r²SCAN-D4": 15.7, "B2GP-PLYP-D3(BJ)": 14.78, "CCSD(T)": 15.29}, "agreement": "They agree on its sign, and span 0.92 eV (6% of ωB97M-V's).", "of_which_eV": {"zero-point": -0.06, "spin–orbit": 0.0}, "dissociation_energy_of_CuHCl⁺_into_these_in_ωB97M-V_eV": 8.2}, {"dissociative attachment": "e⁻ + CuHCl → CuH⁻ + Cl", "eV": {"ωB97M-V": 2.18, "PBE0-D3(BJ)": 2.08, "r²SCAN-D4": 2.1, "B2GP-PLYP-D3(BJ)": 1.52, "CCSD(T)": 1.98}, "agreement": "They agree on its sign, and span 0.66 eV (30% of ωB97M-V's).", "of_which_eV": {"zero-point": -0.09, "spin–orbit": -0.02}, "dissociation_energy_of_CuHCl⁻_into_these_in_ωB97M-V_eV": 5.6}, {"dissociative attachment": "e⁻ + CuHCl → CuH + Cl⁻", "eV": {"ωB97M-V": -1.08, "PBE0-D3(BJ)": -0.97, "r²SCAN-D4": -0.9, "B2GP-PLYP-D3(BJ)": -1.62, "CCSD(T)": -1.14}, "agreement": "They agree on its sign, and span 0.72 eV (67% of ωB97M-V's).", "of_which_eV": {"zero-point": -0.06, "spin–orbit": 0.02}, "dissociation_energy_of_CuHCl⁻_into_these_in_ωB97M-V_eV": 2.34}, {"ion pair": "e⁻ + CuHCl → CuH⁺ + Cl⁻ + e⁻", "eV": {"ωB97M-V": 8.29, "PBE0-D3(BJ)": 8.4, "r²SCAN-D4": 8.56, "B2GP-PLYP-D3(BJ)": 8.37, "CCSD(T)": 8.34}, "agreement": "They agree on its sign, and span 0.27 eV (3% of ωB97M-V's).", "of_which_eV": {"zero-point": -0.08, "spin–orbit": 0.01}}]}], "notes": ["In ωB97M-V the lowest dissociative ionisation here is e⁻ + CuHCl → CuCl⁺ + H + 2 e⁻, at 11.51 eV. It's the lowest in the other methods too.", "In ωB97M-V the lowest dissociative attachment here is e⁻ + CuHCl → CuH + Cl⁻, at -1.08 eV. It's the lowest in the other methods too."]}, "structures": [{"species": "CuHCl", "spin": "doublet", "⟨S²⟩_in_ωB97M-V": 0.75, "starts_relaxed": {"by the learned potential": 8, "by DFT": 5}, "in_ωB97X-D3(BJ)": {"parts": [{"part": "Cu", "count": 1, "Hirshfeld_charge_e": 0.6, "Hirshfeld_spin": 0.83}, {"part": "H", "count": 1, "distances_Å": {"Cu–H": 1.481}, "Hirshfeld_charge_e": -0.16, "Hirshfeld_spin": 0.16}, {"part": "Cl", "count": 1, "distances_Å": {"Cu–Cl": 2.127}, "Hirshfeld_charge_e": -0.44, "Hirshfeld_spin": 0.01}], "angles_degrees": {"Cl–Cu–H": [180]}, "zero_point_energy_eV": 0.179, "harmonic_wavenumbers_cm⁻¹": "242 244 411 1984", "atoms_Å": "Cu 0.000 0.000 0.000; H -0.683 0.832 1.017; Cl 0.984 -1.193 -1.461"}}, {"species": "CuHCl⁺", "spin": "singlet", "spins_relaxed": ["singlet", "triplet"], "starts_relaxed": {"by the learned potential": 26, "by DFT": 13}, "in_ωB97X-D3(BJ)": {"parts": [{"part": "Cu", "count": 1, "Hirshfeld_charge_e": 0.7}, {"part": "H", "count": 1, "distances_Å": {"Cu–H": 2.807}, "Hirshfeld_charge_e": 0.2}, {"part": "Cl", "count": 1, "distances_Å": {"Cu–Cl": 2.251}, "Hirshfeld_charge_e": 0.1}], "angles_degrees": {"Cl–Cu–H": [27]}, "zero_point_energy_eV": 0.231, "harmonic_wavenumbers_cm⁻¹": "262 548 2920", "atoms_Å": "Cu 0.000 0.000 0.000; H 0.494 -2.618 0.886; Cl -0.150 -2.240 -0.165"}}, {"species": "CuHCl⁻", "spin": "singlet", "starts_relaxed": {"by the learned potential": 22, "by DFT": 7}, "in_ωB97X-D3(BJ)": {"parts": [{"part": "Cu", "count": 1, "Hirshfeld_charge_e": -0.09}, {"part": "H", "count": 1, "distances_Å": {"Cu–H": 1.534}, "Hirshfeld_charge_e": -0.33}, {"part": "Cl", "count": 1, "distances_Å": {"Cu–Cl": 2.185}, "Hirshfeld_charge_e": -0.59}], "angles_degrees": {"Cl–Cu–H": [180]}, "zero_point_energy_eV": 0.182, "harmonic_wavenumbers_cm⁻¹": "315 456 457 1704", "atoms_Å": "Cu 0.000 0.000 0.000; H -0.828 0.892 0.934; Cl 1.179 -1.271 -1.330"}}], "notes_on_the_results": {"doubts": ["The double hybrid lies 0.71 eV outside the other functionals' range for e⁻ + CuHCl → CuH + Cl⁺ + 2 e⁻ (and over 0.6 eV for the vertical electron affinity, the adiabatic electron affinity, the anion's vertical detachment energy and 2 more thresholds). Either side may be wrong, as where one determinant describes a species badly."]}, "run_times": ["search over shapes, conformers and spins, with the learned potential OrbMol-v2 (3 atoms): 11 s on 4 vCPUs (AMD EPYC).", "ωB97X-D3(BJ) relaxations of a neutral species, with its vibrations, and its single points in four functionals and with spin–orbit coupling, and its ions at that structure, its Hartree–Fock orbitals and its dipole in small fields, in PySCF, 5 runs (1 to 3 atoms): 6 to 197 s each on 4 vCPUs (AMD EPYC).", "CCSD(T) in a quadruple-zeta basis, in PySCF, 9 runs (2 to 3 atoms): 42 to 188 s each on 8 vCPUs (AMD EPYC, Intel Xeon).", "search over the ions' shapes, conformers and spins, with the learned potential OrbMol-v2 (3 atoms): 25 s on 4 vCPUs (AMD EPYC).", "ωB97X-D3(BJ) relaxations of a cation, with its vibrations, and its single points in four functionals and with spin–orbit coupling, in PySCF, 5 runs (1 to 3 atoms): 4 to 182 s each on 4 vCPUs (AMD EPYC, Intel Xeon).", "ωB97X-D3(BJ) relaxations of an anion, with its vibrations, and its single points in four functionals and with spin–orbit coupling, in PySCF, 5 runs (1 to 3 atoms): 4 to 151 s each on 4 vCPUs (AMD EPYC).", "CCSD(T) in a quadruple-zeta basis, in PySCF, 9 runs (1 to 2 atoms): 4 to 52 s each on 4 vCPUs (AMD EPYC, Intel Xeon)."]}